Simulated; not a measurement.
{"formula": "Sc3Rh5B2", "space_group": "P4/mbm", "property": "vacancy", "of": {"defect": "Sc vacancy", "site": ["Sc", "2a", 0, 0, 0], "charge": 0}, "method": {"name": "r²SCAN supercell, relaxed in a fixed cell", "program": "dft", "known_error": "In 25 pure metals the vacancy's energy was 0.3 eV from the measured one on average and up to 1.1 eV off; no alloy or metallic compound was checked, and of magnetic compounds only two oxides, whose O vacancies were 0.3 and 0.9 eV too high."}, "notes": ["It is in a supercell of 60 atoms that repeats every 9.3 Å.", "In the compound the chemical potential of Sc is at most its element's, and wherever it is lower, the vacancy costs less by as much.", "An element's sites are numbered in the order in which the structure lists them."], "values": {"formation_energy_with_its_atom_put_in_its_element_eV": 3.78, "the_same_with_no_atom_moved_eV": 4.04, "element_as": "hcp Sc (space group P6_3/mmc, ferromagnetic in r²SCAN, unlike the real metal; the moments lower that metal by about 40 meV per Sc atom)", "change_of_net_moment_muB": 0.0}, "structure": {"cell": {"a": 9.447, "c": 3.091}, "sites": [["Sc", "2a", 0, 0, 0], ["Sc", "4g", 0.1747, 0.6747, 0], ["Rh", "2c", 0, 0.5, 0.5], ["Rh", "8j", 0.0714, 0.2231, 0.5], ["B", "4g", 0.3772, 0.8772, 0]], "relaxed_in": "r²SCAN", "starting_structure": "a measured one from the Crystallography Open Database"}, "ground_state": {"method": "r²SCAN", "program": "dft", "energy_above_hull_meV_per_atom": 0, "magnetic_order": "none"}, "notes_on_the_results": {"notes": ["Of the sites that DFT relaxed, the cheapest is Sc1. The energy with no atom moved is rough, since it adds the gain by relaxing as found on the relaxation's coarser k-points.", "Relaxing moves the nearest atoms: 8 Rh by 0.04 Å inwards; 2 Sc by 0.07 Å inwards.", "The final run's finer k-points raised the vacancy's energy by 0.12 eV, which is included. A learned potential (PET-OMat) gave DFT its first guesses, and found no other low minimum by pushing the atoms around this vacancy. Also relaxed: Sc2, 0.65 eV higher (its largest move is Sc's 0.15 Å). That comparison is only on the relaxation's coarser k-points."]}, "run_times": {"this_property": ["The learned potential PET-OMat, relaxations of a supercell with a vacancy (59 atoms, 2 defect positions): 25 s on 16 vCPUs (Intel Xeon).", "r²SCAN relaxation in a fixed cell, 3 runs (3×3×3 k-mesh): from 15 s (59 atoms, 4 steps) to 40 s (59 atoms, 5 steps) on 16 vCPUs (AMD EPYC), summing to 77 s.", "r²SCAN single point, 8 runs: from 16 s (20 atoms, 540 k-points) to 94 s (59 atoms, 180 k-points) on 16 vCPUs (AMD EPYC), summing to 6.7 min.", "r²SCAN single point (20 atoms, 81 k-points): 16 s on 4 vCPUs (AMD EPYC).", "Together these used 2.3 vCPU-hours.", "Its runs, timed or not, include those on the perfect crystal, but not any shared ones behind its element's energy."]}}